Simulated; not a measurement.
{"formula": "Cr2AlC", "space_group": "P6_3/mmc", "property": "sound speeds, the Debye temperature, and rough estimates of the thermal conductivity", "method": {"name": "Christoffel's equation for sound, starting from the crystal as relaxed in r²SCAN", "program": "VASP 6.6.1", "run_in": "r²SCAN", "by_quantity": ["Debye temperature, longitudinal speed of sound, transverse speed of sound: r²SCAN, from the elastic constants"], "in_general": "The elastic constants, from strained cells in the ground state's own method, give the speeds and the Debye temperature. Cahill's model gives the conductivity of a glass, and Slack's formula a rough one for the crystal, with no scattering calculated and the anharmonicity guessed from Poisson's ratio. In our test on 51 measured crystals, with r²SCAN's elastic constants, Slack's was typically off by a factor of 2.6, either way. The ground state's own program gives the stresses. Our own scripts fit the elastic constants to them, and apply the published formulas."}, "values": {"longitudinal_sound_speed_of_a_polycrystal_in_km/s": 8.11, "shear_sound_speed_of_a_polycrystal_in_km/s": 5.04, "Debye_mean_of_the_sound_speeds_in_km/s": 5.55, "highest_sound_speed_in_any_direction_in_km/s": 8.15, "lowest_sound_speed_in_any_direction_in_km/s": 4.95, "acoustic_impedance_of_a_polycrystal_in_MRayl": 42.7, "Debye_temperature_from_the_elastic_constants_in_K": 737, "least_lattice_thermal_conductivity_at_300_K_by_Cahill's_model_in_W/(m_K)": 1.48, "lattice_thermal_conductivity_at_300_K_by_Slack's_formula_in_W/(m_K)": null}, "structure": {"cell": {"a": 2.853, "c": 12.796}, "sites": [["Cr", "4f", "1/3", "2/3", 0.5858], ["Al", "2c", "1/3", "2/3", 0.25], ["C", "2a", 0, 0, 0]], "relaxed_in": "r²SCAN", "starting_structure": "a calculated one from the Materials Project"}, "notes_on_the_results": {"notes": ["Sound, from the elastic constants by VASP's r²SCAN: in a polycrystal 8.11 km/s lengthwise and 5.04 in shear, from a bulk modulus of 168 GPa, a shear modulus of 134 GPa and a density of 5.26 g/cm³. Its acoustic impedance is 42.7 MRayl.", "The three waves' speeds in km/s are 8.15, 5.17 and 4.95 along a; 8.10, 4.95 and 4.95 along c. Over all directions they range from 4.95 to 8.15.", "Debye temperature: 737 K, from a mean speed of 5.55 km/s, which is over the single crystal's directions and weights the slowest waves most.", "Cahill's model gives 1.48 W/(m K) at 300 K for the conductivity that its lattice would have as a glass, which is roughly the least that it could have.", "In r²SCAN it is a metal, whose electrons carry and scatter heat, so Slack's estimate is left out."]}, "run_times": {"this_calculation": ["The learned potential PET-OMat, finite-difference Hessian to precondition DFT's relaxation, 7 runs (16 atoms): 10 to 12 s each on 4 vCPUs (Intel Xeon), summing to 75 s.", "VASP, r²SCAN relaxation in a fixed cell for the elastic constants, 7 runs (16 atoms, 1,200 k-points, spin-polarised): from 63 min (2 steps) to 4.1 h (3 steps) on 32 vCPUs, summing to 18 h.", "Together these used 575 vCPU-hours."]}}